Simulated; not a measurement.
{"formula": "Pd", "space_group": "P6_3/mmc", "property": "magnetic ground state among collinear orders", "method": {"name": "r²SCAN", "program": "dft", "known_error": "On metals with no moment on V to Ni or in an f shell in our tests, it told rightly whether a magnet has a net moment or is an antiferromagnet in 4 of 7, gave moments to 7 of 18 that have no magnetic order, and made weak magnets' moments several times too large. Its competing phases and elements may have used any of our builds. Put on one zero, their energies agreed within 0.13 meV per atom in nine of ten, but about one magnetic run in fifty ended in another state."}, "notes": ["The moments are spins alone, and a site's is that within a sphere whose radius is about 0.4 of its atom's shortest bond."], "caution": "Some of these results are doubtful; see the notes after them.", "values": {"magnetic_order": "ferromagnetic", "kind_of_order_is_decided_in_this_method": true, "net_moment_μB_per_formula_unit": 0.42, "magnetisation_T": 0.33, "site_moments_μB": {"Pd": 0.44}, "spin_polarisation_at_fermi_level_percent": -82, "list_of_orders": [{"order": "parallel spins", "energy_meV_per_magnetic_atom": 0}, {"order": "no moments", "energy_meV_per_magnetic_atom": 16.1}]}, "structure": {"cell": {"a": 2.749, "c": 4.594}, "sites": [["Pd", "2c", "1/3", "2/3", 0.25]], "relaxed_in": "r²SCAN", "starting_structure": "a calculated one from the Alexandria database"}, "ground_state": {"method": "r²SCAN", "program": "dft", "energy_above_hull_meV_per_atom": 33}, "notes_on_the_results": {"notes": ["By their coarse meshes of k-points, the list's energies can be several meV off.", "The polarisation is averaged over about 0.1 eV, and is negative since it favours the minority spin.", "Another structure of this formula, a measured one (COD 9008478) in space group Fm-3m, lies 33 meV per atom below the crystal.", "DFT often gives a metal weak moments that the real one lacks, so this one's may not be real.", "This is the lowest state found from eight collinear starts. The list's distances and energies, per Pd, are from rougher runs with fewer k-points, on the structure relaxed from parallel spins. With the two compared states relaxed and with the full k-points, the best other state lies 15.3 meV per Pd higher."]}}